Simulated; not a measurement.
{"formula": "Pb4Zr3TiO12", "space_group": "Cm", "property": "point defect", "of": {"defect": "Zr vacancy", "site": ["Zr", "4b", 0.4684, 0.2524, 0.5506]}, "method": {"name": "r²SCAN supercell at one k-point, searched from several starting structures in PBEsol, corrected for its size, and set against HSE06's band edges", "program": "VASP 6.6.1, with our DFT code for the band edges and the permittivity, and pydefect 0.10.1 for the correction", "known_error": "This sort of defect wasn't checked systematically, but donors' levels deeper than 0.1 eV were 0.4 eV from measured ones on average, and anion vacancies' 0.6 eV; formation energies were 0.5 eV off for Schottky and Frenkel pairs, nearly all in halides, and a like calculation of neutral oxygen vacancies was 0.8 eV off."}, "notes": ["The band edges are HSE06's, by our DFT code, 4.0 eV apart. Aligned by the mean electrostatic potential, HSE06's valence-band top lies 0.44 eV below r²SCAN's, and its conduction-band bottom 0.19 eV above r²SCAN's, whose gap is 3.35 eV with the supercell's settings. These values leave out spin–orbit coupling, which narrows the ground state's gap by 0.25 eV. Unless it is said below, a deep level stays put while those edges move, so its depth changes by that edge's shift.", "Each charge's spin was chosen at a k-point that splits degenerate levels, and in PBEsol unless another came close there, so a higher one may be the true one. Only the nearest neighbours are listed, so longer bonds may be left out.", "The remaining notes are on the crystal's structure and ground state.", "In a wide-gap oxide of Ti, V, Nb, Ta, Mo or W, the gap in r²SCAN is typically 0 to 15% below the measured edge of absorption, by our tests.", "With spin–orbit coupling a gap in r²SCAN is usually too narrow, so it needn't be nearer the real one than the gap without."], "caution": "Some of these results are doubtful; see the notes after them.", "values": {"stable_charges": null, "transition_levels": null, "formation_energy_with_fermi_level_at_valence_band_top_eV": null, "formation_energy_with_fermi_level_in_mid_gap_eV": null}, "structure": {"cell": {"a": 11.717, "b": 11.62, "c": 4.187, "beta": 91.04}, "sites": [["Pb", "2a", 0, 0, 0], ["Pb", "2a", 0.4882, 0, 0.0007], ["Pb", "4b", 0.2388, 0.2431, 0.9941], ["Zr", "2a", 0.7169, 0, 0.5518], ["Zr", "4b", 0.4684, 0.2524, 0.5506], ["Ti", "2a", 0.2217, 0, 0.5313], ["O", "2a", 0.2031, 0, 0.1003], ["O", "2a", 0.697, 0, 0.0725], ["O", "4b", 0.0772, 0.3811, 0.5991], ["O", "4b", 0.085, 0.1171, 0.6028], ["O", "4b", 0.324, 0.1224, 0.5955], ["O", "4b", 0.3277, 0.3656, 0.5997], ["O", "4b", 0.4475, 0.2468, 0.0699]], "relaxed_in": "r²SCAN", "starting_structure": "a calculated one from the Open Quantum Materials Database"}, "ground_state": {"method": "r²SCAN", "program": "our DFT code", "energy_above_hull_meV_per_atom": 34, "magnetic_order": "none"}, "notes_on_the_results": {"notes": ["Charges from +4 to −4 were calculated, in a supercell of 80 atoms whose images lie 11.6 Å apart. There, at one mean-value k-point, away from Γ, VASP relaxed 67 defect structures with PBEsol, and then, with r²SCAN, the best at each charge that the defect held. A relaxation stops, often at its first step in the second functional, once it is predicted to gain under 4 meV more in the first or 8 meV in the second, and that gain is counted. One that runs out of steps may have up to 50 meV left. The size correction (after Kumagai and Oba) uses a static permittivity of 22 to 71 by axis. Of two sites it is on the one that is lowest at a charge of −4, by 0.49 eV in PBEsol. Its other charges were started only there, and on another site its levels may differ.", "The defect's levels aren't settled, since at a charge of +4 the whole cell rearranged. Started from the same rearrangement, the perfect supercell falls by 0.24 eV in PBEsol, so at the search's rough settings the crystal itself isn't stable.", "The study goes on without counting those runs of the defect, so none of the numbers below is settled. Started from the distortion around one of the defect's states, the perfect supercell falls by 0.24 eV in PBEsol, and each state's energy may hold a gain of that kind. As the Fermi level rises through the gap, the defect's charge goes from +4 to +3, then 0, then −1, then −4. (+4/+3) lies 0.36 eV above the valence-band top and 3.62 eV below the conduction-band bottom. (+3/0) lies 0.79 eV above the valence-band top and 3.19 eV below the conduction-band bottom. It takes more than one electron at once (negative U), and there the charge +2 lies 0.09 eV higher and +1 lies 0.18 eV higher. (0/−1) lies 0.88 eV above the valence-band top and 3.10 eV below the conduction-band bottom. (−1/−4) lies 1.00 eV above the valence-band top and 2.98 eV below the conduction-band bottom. It takes more than one electron at once (negative U), and there the charge −2 lies 0.01 eV higher and −3 lies 0.15 eV higher with its hole self-trapped (and its self-interaction taken out).", "At a charge of −4, its 6 nearest O (at first 2.02 to 2.28 Å away) move about 0.15 Å outwards. At a charge of −1, with one unpaired electron and 90% of the atoms' spin on two O, one O atom nearby moves 1.6 Å, and then has 1 O at 1.35 Å. At a charge of 0, with two unpaired electrons and 85% of the atoms' spin on two O, one O atom nearby moves 1.7 Å, and then has 1 O at 1.24 Å. At a charge of +3, with one unpaired electron and 85% of the atoms' spin on three O, one O atom nearby moves 2.1 Å, into the empty site, and then has 2 O at 1.35 to 1.39 Å. At a charge of +4, one O atom nearby moves 2.2 Å, into the empty site, and then has 2 O at 1.41 to 1.46 Å.", "Formation energy, not settled: 0.89 eV with the Fermi level in mid-gap (2.24 eV at the valence-band top and −7.07 eV at the conduction-band bottom), under the conditions of growth that favour the defect most, with a chemical potential, counted from the element at 0 K, of −9.03 eV for Zr, in equilibrium with O₂ gas at 1000 K and 1 bar and solid ZrO₂ from the Materials Project. Under the conditions that favour it least, it costs 2.79 eV more. Where the energy is below zero, the defect would form until it had moved the Fermi level. These energies put the crystal 34 meV per atom above its competing phases of other formulas, so it is taken as level with them, which narrows the chemical potentials' range or fixes them.", "At a charge of −1 the defect can capture an electron from the conduction-band bottom, which frees 2.97 eV. Its luminescence isn't settled, since its levels aren't, so these numbers are only for information. The atoms then rearrange, by 24.9 amu^½ Å in mass-weighted distance, and give 1.76 eV to phonons, so the emission peaks at 1.21 eV. Of that relaxation, 0.32 eV is the correction for the cell's size, mostly for the ions' polarisation beyond it. The motion and its forces are only those within the cell. An atom moves by 1.5 Å or more, so that distance is too long if a like site lies nearer. By the forces that set off that motion, the phonons' mean energy is 62 meV, and so the Huang–Rhys factor is 29. That makes the band 0.78 eV wide at half its height in the cold, and 0.85 eV at 300 K. The two states' parabolas cross 0.21 eV up, which is the classical barrier to capture without light. Any error in HSE06's gap passes into these energies. This capture is at the level (−1/−2), 1.01 eV above the valence-band top and 2.97 eV below the conduction-band bottom. That isn't among the levels above, since the state at a charge of −2 misses being stable by 0.01 eV where it comes nearest. In that state, one Pb atom nearby moves 1.3 Å towards the site, and then has 5 O at 2.05 to 2.24 Å.", "At a charge of +4, +2, +1, 0, −1 and −2 at least one starting structure didn't settle, or rearranged the whole cell, and is left out. At a charge of −2 or above, the vacancy's holes can bond the anions around it in many ways. So further starting structures brought those anions together, or moved one towards the empty site. The most promising new structures, if any, were also relaxed in r²SCAN, and count where it finds them clearly lower. A still lower one isn't ruled out.", "These further numbers aren't settled. Another state at a charge of +4 isn't counted, since the whole cell rearranged. If it is counted, then by r²SCAN's own states, at +4, +3, +2, +1, 0, −1, −2, −3 and −4, without the trapped one, the uncounted state at a charge of +4 misses being stable by 0.27 eV. A rearranged cell's energy may include the 0.24 eV that the perfect supercell gains too.", "Another form of this crystal is 3 meV per atom lower, so this one may be unstable to a distortion that this supercell can't hold."]}, "run_times": {"this_property": ["Our DFT code, r²SCAN single point (20 atoms, 40 k-points): 18 s on 4 vCPUs (AMD EPYC).", "Our DFT code, HSE06 single point with band energies (20 atoms, 24 k-points, bands at 2 k-points): 1.7 min on 16 vCPUs (AMD EPYC).", "Our DFT code, r²SCAN single point with band energies (20 atoms, 64 k-points, bands at 4 k-points): 29 s on 4 vCPUs (AMD EPYC).", "Our DFT code, r²SCAN DFPT Γ-point phonons, permittivity and Born charges with their ground state (20 atoms, 40 k-points, further k-points of its own for the field's response): 85 s on 16 vCPUs (AMD EPYC).", "pydefect, finite-size charge corrections, 75 runs: 2 to 5 s each on 4 vCPUs, summing to 3.1 min.", "Its runs, timed or not, include those on the perfect crystal, and any on an element, but not those behind its hull of competing phases."]}}